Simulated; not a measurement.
{"formula": "Au3Sb2F18", "space_group": "P2_1/c", "property": "dielectric response", "method": {"name": "r²SCAN+rVV10 finite displacements for the vibrations and the Born charges, by forces and Berry phases, and HSE06 perturbation theory for the electronic permittivity, at 0 K, in its magnetic order", "program": "dft", "known_error": "In our tests of this method on magnetic insulators in which HSE06 gave a value, most of them with a U, the electronic permittivity was typically 5% from the measured one (12 crystals, whose mean errors reached 10%), and the static one typically 7% (15, many measured at room temperature, whose mean errors reached 21%), but no tested crystal was made of layers or chains or had a moment on a 4d or 5d metal."}, "notes": ["Perturbation theory here doesn't take r²SCAN with spin, so the electronic permittivity is HSE06's, on the same structure.", "The indices and the reflectance, at normal incidence, hold well below the gap and above the vibrations, and the polarisability is by Clausius and Mossotti's relation. A single permittivity is a mean over directions, and the single index and the reflectance follow from the mean electronic permittivity. The principal indices are listed lowest first, and the birefringence is their spread.", "Tensors have x along a and y in the plane of a and b, and a Born tensor is that of the atom at its site's listed position, with a row for each direction of the field. An element's sites are numbered in the structure's order.", "The listed frequencies are harmonic, at Γ and transverse, with each degenerate set given once. Stability away from Γ wasn't calculated.", "The values leave out spin–orbit coupling.", "The remaining notes are on the crystal's structure and ground state.", "Without a U, the gap in r²SCAN+rVV10 of a compound with moments on an open d shell can be several times too narrow.", "With spin–orbit coupling a gap in r²SCAN+rVV10 is usually too narrow, so it needn't be nearer the real one than the gap without.", "r²SCAN+rVV10 can choose the wrong magnetic order, or give one to a crystal that really has none."], "caution": "Some of these results are doubtful; see the notes after them.", "structure": {"cell": {"a": 8.92, "b": 8.259, "c": 9.892, "beta": 118.49}, "sites": [["Au", "2a", 0, 0, 0], ["Au", "4e", 0.1706, 0.1696, 0.3672], ["Sb", "4e", 0.3638, 0.6247, 0.2259], ["F", "4e", 0.0948, 0.2107, 0.6836], ["F", "4e", 0.1393, 0.5241, 0.7435], ["F", "4e", 0.1674, 0.6296, 0.2518], ["F", "4e", 0.1972, 0.1324, 0.9859], ["F", "4e", 0.225, 0.03, 0.5497], ["F", "4e", 0.2588, 0.7151, 0.5737], ["F", "4e", 0.4356, 0.0609, 0.8481], ["F", "4e", 0.4588, 0.1026, 0.3233], ["F", "4e", 0.4819, 0.728, 0.8856]], "relaxed_in": "r²SCAN+rVV10", "starting_structure": "a measured one from the Crystallography Open Database"}, "values": {"static_permittivity": 4.75, "electronic_permittivity": 2.61, "ionic_permittivity": 2.14, "refractive_index": 1.62, "principal_refractive_indices": [1.52, 1.637, 1.684], "birefringence": 0.163, "reflectance_below_the_gap": 0.055, "electronic_polarisability_Å3_per_formula_unit": 26.7, "static_permittivity_tensor": [[4.13, 0, -0.22], [0, 5.17, 0], [-0.22, 0, 4.96]], "electronic_permittivity_tensor": [[2.36, 0, -0.15], [0, 2.68, 0], [-0.15, 0, 2.79]], "born_charges_e": [{"site": "Au1", "mean": 2.39, "tensor": [[2.15, 0.34, -0.46], [0.58, 2.12, 0.35], [-0.32, 0, 2.89]]}, {"site": "Au2", "mean": 2.52, "tensor": [[1.49, -0.36, -0.48], [0.16, 3.09, 0.17], [-0.31, 0.38, 2.98]]}, {"site": "Sb", "mean": 4.47, "tensor": [[4.24, 0.12, 0.21], [0.17, 4.62, 0.37], [0.36, 0.52, 4.55]]}, {"site": "F1", "mean": -0.61, "tensor": [[-0.33, 0.13, 0.22], [0.05, -0.54, -0.21], [0.1, -0.28, -0.95]]}, {"site": "F2", "mean": -0.92, "tensor": [[-0.31, -0.38, 0.34], [-0.08, -1.16, 0.81], [0.07, 0.78, -1.28]]}, {"site": "F3", "mean": -0.94, "tensor": [[-1.44, 0.03, -0.02], [0.11, -0.73, 0.01], [0.05, 0, -0.66]]}, {"site": "F4", "mean": -0.87, "tensor": [[-0.64, -0.58, 0.3], [-0.46, -1.26, 0.59], [0.27, 0.79, -0.71]]}, {"site": "F5", "mean": -1.23, "tensor": [[-0.43, 0.05, -0.05], [0.03, -1.38, 1.22], [0, 1.15, -1.88]]}, {"site": "F6", "mean": -0.95, "tensor": [[-0.77, -0.22, -0.15], [-0.21, -1.15, -0.37], [-0.14, -0.24, -0.92]]}, {"site": "F7", "mean": -0.84, "tensor": [[-0.71, 0.04, 0], [0.02, -1.0, -0.17], [-0.02, -0.24, -0.83]]}, {"site": "F8", "mean": -0.91, "tensor": [[-1.4, -0.02, 0.11], [0.06, -0.68, 0.01], [0, 0.03, -0.66]]}, {"site": "F9", "mean": -0.91, "tensor": [[-0.77, 0.16, -0.26], [0.08, -0.87, 0.24], [-0.21, 0.35, -1.08]]}], "infrared_active_frequencies_cm-1": [42, 44, 49, 57, 59, 61, 66, 67, 74, 75, 85, 88, 91, 95, 107, 109, 110, 113, 118, 137, 141, 149, 160, 163, 167, 169, 178, 196, 200, 203, 211, 216, 219, 231, 240, 241, 246, 250, 253, 263, 264, 270, 275, 280, 284, 286, 294, 348, 348, 377, 379, 515, 516, 545, 546, 559, 564, 579, 587, 626, 627, 634, 639, 658, 660, 666, 667, 674, 686], "permittivity_that_each_adds": [0.11, 0.11, 0.0, 0.01, 0.03, 0.06, 0.0, 0.02, 0.0, 0.0, 0.06, 0.01, 0.14, 0.0, 0.04, 0.06, 0.01, 0.0, 0.02, 0.03, 0.01, 0.01, 0.0, 0.0, 0.0, 0.03, 0.0, 0.02, 0.02, 0.0, 0.0, 0.01, 0.0, 0.05, 0.15, 0.06, 0.05, 0.06, 0.23, 0.07, 0.02, 0.01, 0.04, 0.02, 0.01, 0.01, 0.0, 0.0, 0.01, 0.02, 0.0, 0.01, 0.01, 0.11, 0.1, 0.03, 0.02, 0.01, 0.0, 0.0, 0.01, 0.06, 0.01, 0.01, 0.02, 0.0, 0.07, 0.03, 0.01], "other_optical_frequencies_cm-1": [37, 40, 46, 48, 51, 62, 66, 70, 72, 75, 83, 88, 95, 98, 106, 112, 133, 139, 142, 153, 154, 164, 168, 175, 178, 182, 195, 206, 212, 220, 226, 234, 243, 251, 253, 256, 260, 269, 274, 278, 282, 283, 288, 292, 294, 300, 330, 337, 494, 504, 519, 551, 551, 558, 579, 588, 626, 632, 636, 638, 654, 663, 668, 674, 680, 692], "highest_polar_longitudinal_frequency_cm-1": 702}, "ground_state": {"method": "r²SCAN+rVV10", "program": "dft", "energy_above_hull_meV_per_atom": 0, "magnetic_order": "antiferromagnetic"}, "notes_on_the_results": {"notes": ["Light that passes straight through the layers has indices of 1.637 and 1.677, which differ by 0.040.", "For a field straight across the layers the static permittivity is 4.13. Of the 2.14 that the ions add to the mean permittivity, 0.23 comes from the vibration at 253 cm⁻¹ (kinetic energy 70% F and 27% Sb). The lowest vibration that adds 0.1 or more is at 42 cm⁻¹ (51% F, 37% Au and 12% Sb), and adds 0.11. The polar vibrations' mean frequency, weighted by what each adds and taken over inverse squares, is 102 cm⁻¹.", "The lowest optical vibration's kinetic energy is 47% F, 40% Au and 13% Sb, and the highest one's 78% F and 22% Sb.", "Where the gap without exact exchange is narrow or closed, as it is here, HSE06's electronic permittivity can be far off.", "The structure's symmetry forbids piezoelectricity.", "For comparison, the crystal was relaxed again and calculated wholly in PBEsol, with a U of 2.5 eV on Au, without dispersion forces. Its volume there is 17.5% larger. Its gap on the k-mesh is then 1.21 eV. That gives a mean electronic permittivity of 2.90 and a static one of 4.79, with the lowest vibration at 23 cm⁻¹. That relaxation, and any run in PBEsol with phonons or Berry phases, count in this record's times, but not in its values.", "The remaining notes are on the crystal's structure and ground state.", "The ground state's band edges weren't searched for again with spin–orbit coupling, so its gap with that may be too wide."]}, "run_times": {"this_property": ["r²SCAN+rVV10 finite-difference Γ-point phonons with their ground state (46 atoms, 36 k-points, spin-polarised): 2.1 h on 16 vCPUs (Intel Xeon).", "r²SCAN+rVV10 single point with Berry-phase polarisation, 70 runs (46 atoms, 100 k-points, spin-polarised): 65 s to 8.6 min each on 16 vCPUs, summing to 3.5 h.", "HSE06 single point (46 atoms, 16 k-points, spin-polarised): 2.6 min on 16 vCPUs (Intel Xeon).", "HSE06 DFPT permittivity and Born charges with their ground state (46 atoms, 16 k-points, further k-points of its own for the field's response, spin-polarised): 1.9 h on 32 vCPUs (Intel Xeon).", "PBEsol+U single point, 2 runs (46 atoms, 16 k-points, spin-polarised): 13 to 14 s each on 16 vCPUs (AMD EPYC).", "PBEsol+U search for the lowest filling of the orbitals (46 atoms, 6 k-points, spin-polarised, light settings): 63 s on 4 vCPUs (Intel Xeon).", "PBEsol+U relaxation, 3 runs (46 atoms, spin-polarised): from 21 s (16 k-points, 2 steps) to 66 s (16 k-points, 14 steps) on 16 vCPUs (AMD EPYC), summing to 2.4 min.", "PBEsol+U single point with band energies, 2 runs (46 atoms, 60 k-points, spin-polarised): 89 s (bands at 83 k-points) and 1.8 min (bands at 67 k-points) on 16 vCPUs (AMD EPYC).", "PBEsol+U DFPT Γ-point phonons, permittivity and Born charges with their ground state (46 atoms, 36 k-points, further k-points of its own for the field's response, spin-polarised): 40 min on 16 vCPUs (AMD EPYC).", "Together these used 164 vCPU-hours."]}}